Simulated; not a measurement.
{"formula": "CdZn2F6", "space_group": "C2/m", "property": "electric field gradients and quadrupole couplings", "method": {"name": "r²SCAN", "program": "dft", "known_error": "In our tests on 74 crystals, 83 quadrupole couplings of various elements lay typically 10% from the measured ones, and within 25% four times in five, though small ones can be far off."}, "notes": ["The gradients are for atoms at rest. Vzz is the tensor's principal value of largest size. A coupling is the size of eQVzz/h, for the isotope's tabulated quadrupole moment Q (Stone, IAEA, INDC(NDS)-0833, 2021). A site's number counts its element's sites in the structure's order.", "The remaining notes are on the crystal's structure and ground state.", "The gap of a halide in r²SCAN is typically 25 to 35% too narrow, by our tests."], "values": {"sites": {"Cd": {"Vzz_1e21_V_per_m2": 8.88, "asymmetry": 0.0}, "Zn": {"Vzz_1e21_V_per_m2": 2.63, "asymmetry": 0.1, "Vzz_axis": "towards a neighbouring F", "isotope": "67Zn", "quadrupole_coupling_size_MHz": 7.77, "highest_NQR_line_MHz": 2.33}, "F1": {"Vzz_1e21_V_per_m2": -7.84, "asymmetry": 0.52}, "F2": {"Vzz_1e21_V_per_m2": 7.13, "asymmetry": 0.76}, "F3": {"Vzz_1e21_V_per_m2": -6.07, "asymmetry": 0.24}}}, "structure": {"cell": {"a": 10.231, "b": 3.825, "c": 6.979, "beta": 119.01}, "sites": [["Cd", "2a", 0, 0, 0], ["Zn", "4i", 0.1748, 0, 0.6106], ["F", "4i", 0.014, 0, 0.6938], ["F", "4i", 0.2872, 0, 0.4111], ["F", "4i", 0.3538, 0, 0.9029]], "relaxed_in": "r²SCAN", "starting_structure": "a calculated one from the Alexandria database"}, "ground_state": {"method": "r²SCAN", "program": "dft", "energy_above_hull_meV_per_atom": 39, "magnetic_order": "none"}, "run_times": {"this_property": ["r²SCAN single point with electric field gradients (9 atoms, 300 k-points): 16 s on 4 vCPUs (Intel Xeon)."]}}